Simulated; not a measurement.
{"formula": "C10H11N3OS", "space_group": "P-1", "property": "spin–orbit splittings at the band edges", "method": {"name": "r²SCAN with spin–orbit coupling", "program": "dft", "known_error": "In our tests on 11 semiconductors with no atom heavier than tellurium, r²SCAN's split-off energies were typically 5% under the measured ones (in Carrier and Wei, arXiv:cond-mat/0403409), while its gaps are usually too narrow, and its spin splittings have had only one test against measurement (Sakano et al., arXiv:1205.3005)."}, "notes": ["The bands, and so the gap, were made self-consistent with spin–orbit coupling, with no atom moved.", "The crystal has an inversion, which with time reversal keeps every level twofold, so no band's spins are split.", "Coordinates of k are in the reciprocal axes of the conventional cell.", "The remaining notes are on the crystal's structure and ground state.", "In a crystal of molecules, the gap in r²SCAN+rVV10 was typically 35 to 45% narrower than by G₀W₀ in our tests."], "structure": {"cell": {"a": 7.638, "b": 8.76, "c": 9.221, "alpha": 114.67, "beta": 110.93, "gamma": 94.53}, "sites": [["C", "2i", 0.0663, 0.4167, 0.323], ["C", "2i", 0.0817, 0.2912, 0.8905], ["C", "2i", 0.0967, 0.8606, 0.8382], ["C", "2i", 0.1547, 0.0504, 0.9096], ["C", "2i", 0.2276, 0.2108, 0.5611], ["C", "2i", 0.2589, 0.4, 0.0314], ["C", "2i", 0.2467, 0.2198, 0.406], ["C", "2i", 0.3347, 0.1487, 0.0536], ["C", "2i", 0.3871, 0.327, 0.1147], ["C", "2i", 0.3873, 0.1395, 0.6447], ["H", "2i", 0.0226, 0.6577, 0.1791], ["H", "2i", 0.0846, 0.1269, 0.5147], ["H", "2i", 0.2342, 0.3405, 0.6569], ["H", "2i", 0.2629, 0.0972, 0.3194], ["H", "2i", 0.2947, 0.5383, 0.0736], ["H", "2i", 0.3708, 0.3263, 0.4518], ["H", "2i", 0.3614, 0.0013, 0.5557], ["H", "2i", 0.4308, 0.0865, 0.1142], ["H", "2i", 0.3937, 0.1533, 0.7697], ["H", "2i", 0.4696, 0.7922, 0.3291], ["H", "2i", 0.5261, 0.4063, 0.2261], ["O", "2i", 0.1087, 0.6036, 0.8006], ["N", "2i", 0.0298, 0.1196, 0.8294], ["N", "2i", 0.0768, 0.254, 0.2984], ["N", "2i", 0.2124, 0.7808, 0.9026], ["S", "2i", 0.2258, 0.6077, 0.4666]], "relaxed_in": "r²SCAN+rVV10", "starting_structure": "a measured one from the Crystallography Open Database"}, "values": {"r²SCAN_gap_without_the_coupling_eV": 2.87, "r²SCAN_gap_with_the_coupling_eV": 2.86, "valence_top_at": "zone-boundary point k = (0.5, 0, −0.5)", "conduction_bottom_at": "zone-boundary point k = (0, 0, 0.5)", "valence_spin_splitting_meV": 0, "valence_spin_splitting_coefficient_α_eV_Å": 0, "conduction_spin_splitting_meV": 0, "conduction_spin_splitting_coefficient_α_eV_Å": 0}, "ground_state": {"method": "r²SCAN+rVV10", "program": "dft", "energy_above_hull_meV_per_atom": 263, "magnetic_order": "none"}, "notes_on_the_results": {"notes": ["Without the coupling, neither edge is a threefold level that lies clear of the other bands, so no split-off energy is given."]}, "run_times": {"this_property": ["r²SCAN single point, 2 runs (52 atoms): 10 s (3×3×3 k-mesh) and 14 s (80 k-points) on 16 vCPUs (AMD EPYC).", "r²SCAN single point with band energies, 2 runs (52 atoms, 3×3×3 k-mesh): 10 s (bands at 52 k-points) and 65 s (bands at 107 k-points) on 16 vCPUs.", "r²SCAN+SOC single point with band energies (52 atoms, 3×3×3 k-mesh, with a search for the band edges over many further k-points): 15 s on 16 vCPUs (AMD EPYC).", "Together these used 30 vCPU-minutes."]}}